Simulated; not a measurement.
{"title": "Sb₂(g) → Sb₂*, on GaAs(111)B-2×2", "sort": "adsorption of a growth species", "process": "epitaxy on GaAs from the vapour, or its doping, pretreatment or contamination", "equation": "Sb₂(g) → Sb₂*", "surface": "GaAs(111)B-2×2: one As trimer and one rest atom in each 2×2 unit. It is clean. In the equation, * marks a group on the surface.", "molecules": ["diantimony"], "series": [{"series": "adsorption of a growth species, as the reaction changes (crystal: GaAs; face: (111)B-2×2; cover: none)", "what_changes": "the reaction", "here": "Sb₂(g) → Sb₂*"}, {"series": "adsorption of a growth species, as the face changes (reaction: Sb₂(g) → Sb₂*; crystal: GaAs; cover: none)", "what_changes": "the face", "here": "(111)B-2×2"}, {"series": "adsorption of a growth species, as the crystal changes (reaction: Sb₂(g) → Sb₂*; face: (111)B-2×2; cover: none)", "what_changes": "the crystal", "here": "GaAs"}], "method": {"slab": "The slab has 6 atomic layers, and was built at the bulk's r²SCAN+rVV10 lattice constants. Its lowest two layers are held, as is the underside's ending of H on three dangling bonds in four and AsH₃ on the fourth. The top's reconstruction and cover were chosen, and weren't tested against others. For this record DFT relaxed all but the 45 held atoms of the slab's 102 (Ga₃₆As₄₈H₁₈), in a periodic cell of 13.83 by 13.83 Å at 60° (1.66 nm²) that is 27.5 Å high.", "dft": "Plane-wave PAW DFT in our DFT code, with a cutoff of 510 eV (around which the plane waves fade out), a 2×2 mesh of k-points shifted from Γ by 0.5 and 0.5 of a step, Gaussian smearing of 0.02 eV and a dipole correction. Each gas is one molecule in a box, at the same cutoff. Structures were converged on r²SCAN+rVV10's own forces, to 0.03 eV/Å unless a doubt says otherwise, by our optimiser, in which a learned potential only chooses the next point. Each energy is then a single point with a search for lower electronic states, magnetic ones included. The values in HSE06-D3(BJ), rev-vdW-DF2, RPBE and ωB97M-V are such single points on r²SCAN+rVV10's structures, and not those methods' own minima or saddles. RPBE has no dispersion term, so can put a state that dispersion binds, as it does a large adsorbed molecule, far too high.", "search": "Where a state's sites or forms were searched, that was done with the potential PET-MAD (PET-MAD-S 1.6, learned from r²SCAN without spin), with D3(BJ) added. DFT relaxed the lowest few, and its lowest is given, passing over any that were seen to have split or swapped atoms. A lower form may exist. The potential also began with the molecule inside the surface's bonds, and from the forms that like molecules took on like faces."}, "known_errors": ["This sort of step hasn't been checked against measurements. Where 17 of our saddles' energies from the gas were set against experiments, mostly for small molecules on silicon and metals, r²SCAN+rVV10 was off by 0.38 eV on average (70% of their mean size), and too low in 16. On the same structures the error was 0.30 eV (55%) in rev-vdW-DF2, 0.28 eV (51%) in RPBE.", "On our structures, mostly of non-metals, VASP's single points repeated 133 of r²SCAN+rVV10's barriers to 0.008 eV on average (1% of their mean size), and 159 reaction energies to 0.012 eV (1%). A finer k-mesh moved such values by under 0.01 eV on average (under 1%), and by 0.17 eV at most.", "Energies are electronic ones, extrapolated to no smearing, with no zero-point, thermal or entropy terms and no spin–orbit coupling. They hold for this slab and coverage, and the slab's size wasn't varied for this case."], "doubts": ["Some of these results are doubtful; see the notes after them."], "values": [{"quantity": "adsorption energy", "definition": "The energy with the molecule in the lowest place that was found, less that of the surface and the molecule apart, so it's negative where it binds. No path from the gas was calculated.", "eV": {"r²SCAN+rVV10": -1.97, "HSE06-D3(BJ)": -2.44, "rev-vdW-DF2": -1.73, "RPBE": -0.99, "ωB97M-V": -1.98}, "agreement": "The slab's 4 methods with dispersion agree on the sign, and span 0.71 eV, or 36% of r²SCAN+rVV10's value. RPBE, without dispersion, has the same sign as r²SCAN+rVV10."}], "notes": ["In ωB97M-V the atoms' moments differ much from r²SCAN+rVV10's in the state “Sb₂ in the gas”."], "states": {"about": "All of these are r²SCAN+rVV10's, unless a key names another method. An atom's number is its place in the cell, and a bonded neighbour is any atom within about 1.3 times the sum of the covalent radii, which at a saddle can be a mere contact. Bader's charges are left out where their basins were doubtful, and on a slab with covalent bonds between like atoms, where their signs can mislead. Löwdin's are on another scale, and are too positive by the electrons that their orbitals miss, as their mean shows. A slab's gap and edges are those of the whole thin slab at its k-points, surface states and underside included, so they aren't the material's own. Those points omit Γ, so they can overstate even the slab's gap, and serve only to compare states. Where a molecule has no bound empty level, its LUMO is a state of its box. The dipole is the whole cell's, and is positive where its positive end is on top.", "each": [{"state": "the surface", "formula": "Ga₃₆As₄₈H₁₈", "forms_relaxed_by_dft": 1, "loewdin_charges_e": {"mean of all atoms": 0.03}, "gap_eV": {"r²SCAN+rVV10": 1.77, "HSE06-D3(BJ)": 2.15}, "band_edges_from_the_vacuum_eV": {"r²SCAN+rVV10": {"highest_filled": -5.31, "lowest_empty": -3.54}, "HSE06-D3(BJ)": {"highest_filled": -5.48, "lowest_empty": -3.33}}, "dipole_e_Å": -1.54}, {"state": "Sb₂ in the gas", "formula": "Sb₂", "bonded_neighbours_Å": {"Sb1": "Sb2 2.48", "Sb2": "Sb1 2.48"}, "loewdin_charges_e": {"Sb1": 0.05, "Sb2": 0.05, "mean of all atoms": 0.05}, "homo_lumo_gap_eV": {"r²SCAN+rVV10": 2.58, "HSE06-D3(BJ)": 3.0}}, {"state": "Sb₂ on the surface", "formula": "Ga₃₆Sb₂As₄₈H₁₈", "forms_relaxed_by_dft": 6, "bonded_neighbours_Å": {"Sb103": "As6 2.60, As98 2.64, Sb104 2.81", "Sb104": "As97 2.67, As98 2.73, Sb103 2.81"}, "loewdin_charges_e": {"Sb103": 0.23, "Sb104": 0.2, "mean of all atoms": 0.03}, "gap_eV": {"r²SCAN+rVV10": 1.75, "HSE06-D3(BJ)": 2.13}, "band_edges_from_the_vacuum_eV": {"r²SCAN+rVV10": {"highest_filled": -5.24, "lowest_empty": -3.49}, "HSE06-D3(BJ)": {"highest_filled": -5.42, "lowest_empty": -3.29}}, "dipole_e_Å": -1.48, "positions_Å": "As6 11.56 4.00 16.13; As97 7.65 2.73 18.54; As98 9.88 5.38 19.84; Sb103 11.90 4.13 18.71; Sb104 9.88 2.66 20.00"}]}, "notes_on_the_results": {"doubts": ["With the molecule on it, the slab's own As6–As98 and As97–As98 parted, so the adsorption energy includes that opening."]}, "run_times": ["relaxations with the learned potential PET-MAD and D3(BJ), 3 runs (104 atoms): 51 to 180 s each on 8 vCPUs (AMD EPYC, Intel Xeon).", "r²SCAN+rVV10 relaxation in our DFT code, with the learned potential PET-MAD choosing the steps, 7 runs (102 to 104 atoms): 120 to 273 s each on 16 vCPUs (AMD EPYC, Intel Xeon).", "r²SCAN+rVV10 single point in our DFT code, with a search for lower electronic states, 7 runs (102 to 104 atoms): 320 to 781 s each on 16 vCPUs (AMD EPYC, Intel Xeon, Intel Xeon Platinum 8488C).", "rev-vdW-DF2 single point in our DFT code, with a search for lower electronic states, 2 runs (102 to 104 atoms): 182 to 296 s each on 16 vCPUs (Intel Xeon).", "RPBE single point in our DFT code, with a search for lower electronic states, 2 runs (102 to 104 atoms): 167 to 358 s each on 16 vCPUs (Intel Xeon).", "HSE06-D3(BJ) single point in our DFT code, with a search for lower electronic states (102 atoms): 1,601 s on 32 vCPUs (Intel Xeon).", "ωB97M-V single point in our DFT code, with a search for lower electronic states (102 atoms): 4,064 s on 32 vCPUs (Intel Xeon).", "r²SCAN+rVV10 relaxation of a molecule in our DFT code, with the learned potential PET-MAD choosing the steps (2 atoms): 13 s on 8 vCPUs (AMD EPYC).", "r²SCAN+rVV10 single point of a molecule in our DFT code, with a search for lower electronic states (2 atoms): 21 s on 8 vCPUs (AMD EPYC).", "rev-vdW-DF2 single point of a molecule in our DFT code, with a search for lower electronic states (2 atoms): 13 s on 8 vCPUs (AMD EPYC).", "RPBE single point of a molecule in our DFT code, with a search for lower electronic states (2 atoms): 8 s on 8 vCPUs (AMD EPYC).", "HSE06-D3(BJ) single point of a molecule in our DFT code, with a search for lower electronic states (2 atoms): 14 s on 8 vCPUs (AMD EPYC).", "ωB97M-V single point of a molecule in our DFT code, with a search for lower electronic states (2 atoms): 98 s on 8 vCPUs (AMD EPYC).", "HSE06-D3(BJ) single point in our DFT code, with a search for lower electronic states (104 atoms): 46 s on one H100.", "ωB97M-V single point in our DFT code, with a search for lower electronic states (104 atoms): 108 s on one H100."]}